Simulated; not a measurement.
{"formula": "Cu3RhF9", "space_group": "Cc", "property": "orbital make-up of the electronic states", "method": {"name": "r²SCAN+U (U = 3 eV on Cu), with Löwdin's projections of the states", "program": "our DFT code", "known_error": "In our tests on eleven compounds of Cr to Ni, VASP's U, which acts on other orbitals than our DFT code's, gave the d states 1 to 9 points more of the valence edge, in one made the lowest empty state another band's, and moved the d states' centre up by up to 0.4 eV and the anion's p down by up to 0.6 in the five where those were compared, while another choice of orbitals often changes a share by 10 to 60% of itself."}, "notes": ["Our DFT code projects the states on free atoms' orbitals, made orthogonal by Löwdin's method, and our own script averages over energy, so counts and shares are approximate.", "A shell's centre is the mean energy of the middle 80% of its filled states, over all its element's atoms, and its marks are the means around their 10% and 90% points. Its count includes its share of the bonds, so a formally empty shell has one too.", "What a shell has below the lowest energy that is counted, as in the 2s bands of N, O and F, is left out, so its count can be short.", "Energies are from the valence-band top, and states are counted down to −12 eV. A shell may have gaps between its marks, so its centre is a mean and needn't be a level. Weight in a distant band can pull a mark far out, and the centre too.", "The U lowers the filled states of the shell that it acts on and raises the empty ones, so these figures depend on its size.", "The shares of the highest filled and the lowest empty state are means over any states that are degenerate with them. Those within 0.3 eV can differ, since a flatter band nearby can outweigh that state.", "The rest of the states lies in shells that aren't named, such as most elements' outer s, or in no orbital, as between the atoms. Most metals' empty p shells aren't projected on, so their neighbours' counts and shares take in part of that weight.", "The remaining notes are on the crystal's structure and ground state.", "In our tests on five chlorides and bromides, the gap in r²SCAN with a U was up to 1.5 eV too narrow. We have tested no fluoride, whose gap may be several eV too narrow.", "r²SCAN+U can choose the wrong magnetic order, or give one to a crystal that really has none.", "Where Cu is beyond divalent, the gap and the moments can be false: r²SCAN with a U gave both to LaCuO₃, whose films are paramagnetic metals (Wang et al., arXiv:2504.07369, 2025)."], "caution": "The crystal's structure or ground state is in some doubt; see the notes after the results.", "structure": {"cell": {"a": 16.383, "b": 4.708, "c": 10.666, "beta": 127.22}, "sites": [["Cu", "4a", 0, 0.015, 0], ["Cu", "4a", 0.125, 0.2973, 0.3939], ["Cu", "4a", 0.3685, 0.2053, 0.1103], ["Rh", "4a", 0.2488, 0.2775, 0.2564], ["F", "4a", 0.0677, 0.0232, 0.9133], ["F", "4a", 0.1268, 0.0819, 0.216], ["F", "4a", 0.1526, 0.4504, 0.589], ["F", "4a", 0.2291, 0.5016, 0.3991], ["F", "4a", 0.2659, 0.0434, 0.1176], ["F", "4a", 0.3428, -0.0069, 0.9217], ["F", "4a", 0.3684, 0.477, 0.2935], ["F", "4a", 0.4375, 0.5057, 0.5942], ["F", "4a", 0.4863, -0.0117, 0.2684]], "relaxed_in": "r²SCAN+U (U = 3 eV on Cu)", "starting_structure": "a calculated one from the Alexandria database"}, "values": {"filled_shells": {"Cu 3d": {"electrons_per_atom": 9.1, "centre_eV": -4.0, "lower_mark_eV": -6.4, "upper_mark_eV": -2.1}, "Rh 4d": {"electrons_per_atom": 7.0, "centre_eV": -1.83, "lower_mark_eV": -6.3, "upper_mark_eV": 0.0}, "F 2p": {"electrons_per_atom": 5.7, "centre_eV": -4.2, "lower_mark_eV": -6.5, "upper_mark_eV": -1.8}}, "shares_within_0.3_eV_of_the_valence_band_top_percent": {"Rh 4d": 69, "F 2p": 27, "Cu 3d": 2, "the rest": 2}, "shares_within_0.3_eV_of_the_conduction_band_bottom_percent": {"Cu 3d": 72, "F 2p": 16, "Rh 4d": 7, "the rest": 5}, "shares_of_the_highest_filled_state_percent": {"Rh 4d": 63, "F 2p": 31, "Cu 3d": 5, "the rest": 1}, "shares_of_the_lowest_empty_state_percent": {"Cu 3d": 75, "F 2p": 12, "Rh 4d": 7, "the rest": 6}, "other_spins_edge_below_the_valence_band_top_eV": 0.03, "other_spins_edge_above_the_conduction_band_bottom_eV": 0.1, "top_and_bottom_have_opposite_spins": false}, "ground_state": {"method": "r²SCAN+U", "program": "our DFT code", "energy_above_hull_meV_per_atom": 122, "magnetic_order": "ferrimagnetic", "kind_of_order_is_decided_in_this_method": false}, "notes_on_the_results": {"notes": ["The remaining notes are on the crystal's structure and ground state.", "The magnetic order is undecided, since the lowest states are too close to rank with confidence.", "The gap depends on the order: in r²SCAN+U and on the same k-points, another state, with opposed spins and no net moment, has a gap that is 0.08 eV wider.", "The electrons with a U may settle in several states, and this is the lowest that a search found in this cell."]}, "run_times": {"this_property": ["Our DFT code, r²SCAN+U single point with density of states (26 atoms, 6×6×6 k-mesh, 13×13×13 k-mesh for the density of states, spin-polarised): 13 min on 16 vCPUs (AMD EPYC)."]}}